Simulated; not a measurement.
{"material": "amorphous SiO₂/largely crystalline HfO₂ with an oxide layer of 50% Ac and 50% Sn", "family": "dipole layers between amorphous silica and largely crystalline hafnia", "design": {"dopant": "Ac", "codopant": "Sn", "share": 50}, "added_cations_1e14_per_cm2": {"Ac": 3.63, "Sn": 3.63}, "method": "Learned potentials made this structure. NEP89 quenched the two films, and PET-MAD relaxed them, and then, with every mass set to 25 u, melted the middle of the stack at 5000 K, held it at 3200 K for 4.5 ps, cooled it to 1400 K in 9 ps and then to 100 K, and relaxed it. r²SCAN at 500 eV (PAW, Γ point, dipole correction) then relaxed it for up to 12 steps, towards 0.12 eV/Å. Atoms tagged 0 stayed where the potentials put them, and those tagged 2 moved as one body. The undoped stacks' and crystalline oxides' values were calculated beforehand in the DFT code, with the same PAW files. A threshold shift is the vacuum step of a blank, which is the same stack with a layer of HfO₂, less this stack's.", "check_against_measurements": "This method missed its check: for six elements, differences between mean shifts were 0.32 V off, where 0.25 was allowed and predicting no change gives 0.44. That supports a large change's direction, and not its size. The other quantities are unchecked. No measured shift was compared for Ac. No measured shift was compared for Sn.", "limits": "There is no silicon channel, gate metal or fixed charge, and the layer was put at the interface by hand. The potentials have no explicit long-range electrostatics. PET-MAD's energies favour large dipoles more than r²SCAN's do, so it probably exaggerates differences between layers. The slab's free faces can set its gap. The melt's height is fixed by an assumed volume for each oxide, which the added thickness mostly repeats.", "note": "This is one small glass. Its step scatters from glass to glass by 0.6 to 1.2 V, depending on the layer, so only the mean of many is a prediction. A state's shares are as the DFT code divides it among the atoms, and another division would give other shares.", "zero_of_the_shifts": "The blank only adds HfO₂ to HfO₂, which should shift nothing, yet its vacuum step lies 0.26 ± 0.05 V from that of the stack with no layer, for an unknown cause. So the zero of these shifts is unsure by about that much, and those from the blank were mostly more negative than the measured ones.", "threshold_shift_of_all_cells_V": {"mean": -0.503, "standard_error": 0.077, "cells": 111, "mean_from_the_stack_with_no_layer": -0.244}, "r2SCAN": {"vacuum_step_hafnia_less_silica_eV": -0.348, "slab_gap_eV": 1.983, "highest_filled_state_shares": {"O": 0.95, "Si": 0.0, "Hf": 0.05, "Ac": 0.0, "Sn": 0.0}, "lowest_empty_state_shares": {"O": 0.54, "Si": 0.01, "Hf": 0.07, "Ac": 0.0, "Sn": 0.38}, "threshold_shift_V": -0.942, "largest_force_left_eV_per_angstrom": 0.078, "dopants": {"Ac": {"effective_coordination_number": 4.7, "oxygen_bond_angstrom": 2.465, "share_of_its_oxygens_on_Si": 0.73, "share_of_its_oxygens_on_Hf": 0.27}, "Sn": {"effective_coordination_number": 4.45, "oxygen_bond_angstrom": 2.006, "share_of_its_oxygens_on_Si": 0.41, "share_of_its_oxygens_on_Hf": 0.65}}, "Si_O_Si_bridges": 39, "oxygens_on_one_Si": 18, "O_O_bonds": 0}, "structure_from_the_learned_potentials": {"cell_angstrom": [10.5, 10.5, 30.0], "elements": "O Si O Si O O O Si Si Si Si O O O O O O O Si O O O O O O O O Si Si O O O Si Si Si Si O O O O O Si O Si Si O O Si O O O Si Si Si O O Si O O O O O O O O O O Si Si O O Si O O O Hf Hf O O O O Hf Hf O O Hf O O O Hf Hf O Hf O O O O O O Hf Hf Hf O Hf Hf O O O O O O O O O Hf Hf Hf O O O O Hf Hf O O O Hf O O Hf O Hf Hf O Hf O O O O Hf O O O O Ac O Sn Ac O Sn O O Ac O O O O Sn O O Ac Sn O O O O", "tags": "0001110010001000011100110010001011000011000011100001111111001111101111101221112211222212211111211122221112111111111222212222221111212121221222221111111111111111111111", "positions_angstrom": [[5.39, 8.342, 6.066], [2.246, 3.444, 6.15], [2.34, 6.485, 8.134], [3.62, 9.222, 10.984], [9.022, 4.958, 10.869], [1.87, 2.655, 19.299], [1.194, 2.421, 5.432], [0.856, 8.887, 6.648], [8.948, 3.946, 9.584], [4.861, 2.137, 6.764], [2.404, 6.354, 6.504], [0.125, 1.775, 7.757], [4.023, 1.026, 14.385], [1.341, 10.381, 6.21], [5.27, 7.155, 8.381], [6.27, 3.005, 6.776], [5.158, 4.375, 8.624], [6.137, 2.611, 14.796], [3.484, 1.708, 9.694], [4.731, 0.776, 17.03], [3.773, 2.955, 5.857], [7.704, 4.504, 8.66], [6.529, 0.022, 14.857], [2.559, 7.227, 14.008], [3.962, 6.274, 6.136], [1.108, 8.76, 8.246], [2.506, 8.244, 10.304], [6.443, 4.4, 7.629], [5.823, 9.786, 6.679], [7.312, 9.922, 6.09], [5.07, 5.279, 11.218], [1.628, 7.661, 5.91], [3.907, 8.085, 13.846], [6.97, 1.831, 11.518], [0.986, 2.712, 8.737], [5.941, 8.342, 9.237], [6.418, 5.698, 6.637], [5.719, 9.681, 8.308], [8.739, 2.324, 9.632], [10.001, 0.204, 10.587], [4.353, 1.982, 8.315], [0.433, 1.247, 6.254], [5.031, 0.62, 6.206], [8.786, 10.09, 6.643], [8.242, 10.213, 14.68], [5.086, 8.615, 10.619], [2.641, 6.095, 17.138], [1.553, 7.498, 9.147], [9.752, 8.802, 6.38], [9.444, 0.815, 5.791], [1.853, 4.984, 5.814], [5.087, 5.548, 12.848], [10.15, 6.11, 11.293], [5.039, 2.1, 17.941], [0.733, 8.674, 16.055], [1.827, 1.817, 9.78], [5.544, 1.258, 14.153], [3.842, 3.032, 10.569], [0.121, 3.906, 9.384], [8.699, 10.322, 8.259], [7.391, 8.073, 9.809], [6.353, 3.031, 10.629], [9.712, 2.595, 17.961], [0.411, 6.699, 9.961], [3.664, 0.262, 10.417], [2.088, 3.343, 7.748], [0.73, 5.526, 12.375], [8.802, 0.648, 9.659], [5.104, 3.997, 10.226], [8.125, 2.61, 12.415], [5.912, 1.168, 12.557], [5.295, 6.881, 6.779], [4.478, 8.65, 15.285], [7.69, 0.537, 24.564], [7.362, 9.287, 22.75], [5.624, 5.896, 20.366], [0.722, 7.146, 17.192], [0.779, 7.486, 20.897], [10.131, 0.542, 24.513], [4.834, 9.293, 22.554], [9.083, 3.713, 15.136], [1.834, 5.047, 13.991], [1.0, 4.037, 23.039], [2.439, 4.036, 24.566], [4.881, 7.542, 24.512], [8.836, 5.787, 24.139], [3.972, 5.22, 19.254], [7.69, 4.037, 24.568], [2.113, 2.287, 22.752], [10.261, 2.432, 20.179], [10.056, 4.31, 16.778], [8.693, 0.129, 13.184], [3.864, 7.158, 18.356], [6.173, 0.447, 20.9], [2.44, 0.536, 24.565], [8.955, 0.566, 15.835], [9.976, 7.986, 18.738], [0.982, 0.72, 20.902], [7.362, 2.288, 22.752], [3.585, 5.786, 24.14], [3.586, 9.286, 24.139], [6.25, 4.038, 23.041], [1.407, 3.516, 16.59], [10.158, 5.841, 20.408], [1.011, 9.228, 19.787], [2.112, 9.287, 22.751], [6.137, 4.035, 20.91], [6.339, 7.731, 20.952], [0.547, 5.217, 18.546], [0.655, 4.123, 20.979], [8.254, 6.179, 19.932], [8.657, 1.008, 19.832], [4.054, 3.173, 17.24], [4.005, 7.455, 20.3], [7.005, 2.276, 20.227], [0.999, 0.537, 23.04], [8.836, 2.288, 24.141], [10.131, 4.042, 24.51], [10.085, 2.294, 22.555], [6.608, 5.216, 13.35], [7.691, 7.537, 24.565], [1.0, 7.537, 23.037], [8.836, 9.287, 24.14], [2.44, 7.536, 24.564], [10.084, 9.296, 22.554], [10.084, 5.796, 22.554], [5.046, 9.258, 20.45], [0.31, 0.037, 18.363], [6.05, 6.583, 18.396], [9.064, 0.664, 17.878], [2.112, 5.786, 22.751], [2.565, 4.25, 18.128], [6.25, 7.537, 23.04], [7.526, 9.258, 17.542], [6.249, 0.536, 23.039], [8.638, 3.494, 20.374], [7.363, 5.786, 22.753], [10.131, 7.542, 24.51], [9.106, 6.187, 17.015], [3.585, 2.286, 24.141], [4.835, 2.293, 22.557], [4.88, 4.041, 24.512], [4.881, 0.539, 24.512], [4.834, 5.796, 22.556], [2.125, 1.346, 15.622], [1.055, 0.222, 13.824], [8.014, 7.304, 18.29], [0.143, 1.691, 12.37], [2.086, 8.219, 18.461], [2.945, 1.572, 20.557], [3.581, 9.19, 12.624], [1.488, 3.11, 13.881], [0.356, 8.448, 13.857], [8.339, 8.613, 14.621], [3.844, 4.862, 13.567], [9.371, 7.313, 12.036], [5.107, 7.185, 13.125], [7.556, 3.677, 14.023], [0.608, 5.776, 15.457], [4.889, 8.951, 18.328], [7.383, 8.586, 12.09], [5.699, 9.591, 16.631], [4.627, 2.064, 19.547], [7.41, 0.523, 10.615], [6.662, 2.213, 18.186], [3.159, 10.121, 20.253]]}, "structure_after_r2SCAN": {"cell_angstrom": [10.5, 10.5, 30.0], "elements": "O Si O Si O O O Si Si Si Si O O O O O O O Si O O O O O O O O Si Si O O O Si Si Si Si O O O O O Si O Si Si O O Si O O O Si Si Si O O Si O O O O O O O O O O Si Si O O Si O O O Hf Hf O O O O Hf Hf O O Hf O O O Hf Hf O Hf O O O O O O Hf Hf Hf O Hf Hf O O O O O O O O O Hf Hf Hf O O O O Hf Hf O O O Hf O O Hf O Hf Hf O Hf O O O O Hf O O O O Ac O Sn Ac O Sn O O Ac O O O O Sn O O Ac Sn O O O O", "tags": "0001110010001000011100110010001011000011000011100001111111001111101111101221112211222212211111211122221112111111111222212222221111212121221222221111111111111111111111", "positions_angstrom": [[5.39, 8.342, 6.066], [2.246, 3.444, 6.15], [2.34, 6.485, 8.134], [3.612, 9.215, 10.951], [9.008, 4.918, 10.858], [1.812, 2.654, 18.996], [1.194, 2.421, 5.432], [0.856, 8.887, 6.648], [8.943, 3.92, 9.574], [4.861, 2.137, 6.764], [2.404, 6.354, 6.504], [0.125, 1.775, 7.757], [3.958, 0.874, 14.242], [1.341, 10.381, 6.21], [5.27, 7.155, 8.381], [6.27, 3.005, 6.776], [5.158, 4.375, 8.624], [6.03, 2.546, 14.647], [3.475, 1.7, 9.687], [4.709, 0.801, 16.837], [3.773, 2.955, 5.857], [7.704, 4.504, 8.66], [6.466, -0.05, 14.657], [2.53, 7.162, 13.908], [3.962, 6.274, 6.136], [1.108, 8.76, 8.246], [2.5, 8.226, 10.292], [6.443, 4.4, 7.629], [5.823, 9.786, 6.679], [7.312, 9.922, 6.09], [5.107, 5.237, 11.194], [1.628, 7.661, 5.91], [3.861, 8.028, 13.76], [6.927, 1.758, 11.418], [0.986, 2.712, 8.737], [5.941, 8.342, 9.237], [6.418, 5.698, 6.637], [5.719, 9.681, 8.308], [8.753, 2.306, 9.62], [10.066, 0.2, 10.534], [4.353, 1.982, 8.315], [0.433, 1.247, 6.254], [5.031, 0.62, 6.206], [8.786, 10.09, 6.643], [8.214, 10.216, 14.523], [5.072, 8.605, 10.603], [2.562, 6.103, 16.835], [1.553, 7.498, 9.147], [9.752, 8.802, 6.38], [9.444, 0.815, 5.791], [1.853, 4.984, 5.814], [5.081, 5.524, 12.815], [10.152, 6.062, 11.25], [4.977, 2.164, 17.682], [0.694, 8.71, 15.825], [1.826, 1.806, 9.757], [5.453, 1.189, 13.985], [3.816, 3.027, 10.561], [0.121, 3.906, 9.384], [8.699, 10.322, 8.259], [7.391, 8.046, 9.766], [6.317, 2.937, 10.499], [9.684, 2.564, 17.697], [0.396, 6.684, 9.916], [3.656, 0.24, 10.372], [2.088, 3.343, 7.748], [0.767, 5.461, 12.27], [8.835, 0.621, 9.656], [5.096, 3.96, 10.205], [8.019, 2.587, 12.324], [5.822, 1.098, 12.398], [5.295, 6.881, 6.779], [4.43, 8.544, 15.211], [7.572, 0.554, 24.237], [7.244, 9.304, 22.424], [5.626, 5.935, 19.996], [0.636, 7.158, 16.911], [0.67, 7.461, 20.582], [10.013, 0.559, 24.186], [4.715, 9.311, 22.227], [9.104, 3.625, 14.875], [1.83, 5.006, 13.936], [0.881, 4.054, 22.712], [2.321, 4.053, 24.239], [4.762, 7.559, 24.186], [8.718, 5.804, 23.812], [3.977, 5.248, 18.895], [7.572, 4.054, 24.241], [1.994, 2.304, 22.424], [10.203, 2.457, 19.857], [9.982, 4.31, 16.546], [8.61, 0.085, 13.012], [3.808, 7.186, 18.016], [6.085, 0.473, 20.576], [2.322, 0.553, 24.238], [8.825, 0.682, 15.634], [9.866, 7.952, 18.474], [0.907, 0.73, 20.592], [7.244, 2.306, 22.425], [3.466, 5.804, 23.813], [3.467, 9.303, 23.812], [6.131, 4.056, 22.714], [1.36, 3.595, 16.318], [10.009, 5.825, 20.096], [0.957, 9.216, 19.524], [1.994, 9.304, 22.424], [6.065, 4.067, 20.597], [6.276, 7.775, 20.632], [0.47, 5.233, 18.277], [0.593, 4.147, 20.659], [8.078, 6.178, 19.617], [8.582, 1.053, 19.583], [3.968, 3.192, 16.958], [3.971, 7.452, 19.961], [6.947, 2.33, 19.951], [0.881, 0.554, 22.713], [8.718, 2.305, 23.814], [10.013, 4.06, 24.183], [9.967, 2.312, 22.228], [6.595, 5.231, 13.354], [7.572, 7.554, 24.238], [0.882, 7.555, 22.71], [8.717, 9.304, 23.813], [2.322, 7.553, 24.236], [9.966, 9.314, 22.227], [9.965, 5.813, 22.227], [4.971, 9.279, 20.14], [0.222, -0.007, 18.106], [5.991, 6.643, 18.009], [8.975, 0.626, 17.648], [1.994, 5.803, 22.424], [2.502, 4.291, 17.863], [6.131, 7.554, 22.712], [7.472, 9.328, 17.347], [6.131, 0.554, 22.712], [8.598, 3.567, 20.044], [7.244, 5.804, 22.426], [10.013, 7.56, 24.183], [8.976, 6.152, 16.753], [3.467, 2.304, 23.814], [4.716, 2.31, 22.23], [4.762, 4.059, 24.185], [4.763, 0.556, 24.184], [4.715, 5.813, 22.229], [2.064, 1.311, 15.537], [0.976, 0.292, 13.702], [7.936, 7.333, 17.98], [0.06, 1.823, 12.311], [2.014, 8.218, 18.193], [2.88, 1.586, 20.265], [3.509, 9.157, 12.579], [1.542, 3.094, 13.732], [0.403, 8.51, 13.578], [8.352, 8.622, 14.552], [3.854, 4.835, 13.538], [9.364, 7.248, 11.989], [5.074, 7.166, 13.034], [7.468, 3.619, 13.935], [0.486, 5.796, 15.262], [4.818, 8.992, 18.069], [7.346, 8.494, 12.084], [5.654, 9.626, 16.415], [4.548, 2.116, 19.283], [7.415, 0.472, 10.533], [6.592, 2.336, 17.921], [3.073, 10.142, 19.925]]}, "run_times": ["melt and quench of 2 cells with the learned potential PET-MAD, 64 runs (166 atoms): 2,729 to 7,114 s each on 4 vCPUs (AMD EPYC, Intel Xeon).", "r²SCAN relaxation, 127 runs (166 atoms): 375 to 3,554 s each on 16 vCPUs (AMD EPYC, Intel Xeon).", "HSE06 single point, 3 runs (166 atoms): 745 to 1,917 s each on 16 vCPUs (AMD EPYC, Intel Xeon)."]}